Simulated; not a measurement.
{"formula": "ScCd3", "space_group": "P6_3/mmc", "property": "Bader charges", "method": {"name": "r²SCAN, with Bader's analysis of the density", "program": "our DFT code", "known_error": "In our tests on over 100 crystals, our DFT code's and VASP's mean charges of an element differed by 0.01 e in the median, and by about 0.3 e at most, in perchlorates, where our DFT code's match a calculation with all the electrons."}, "notes": ["A Bader charge is not an oxidation state: in a salt it's usually smaller, and in an alloy it also counts how the atoms share the space.", "Our own script averages the atoms' charges, and gives any maximum of the density on a bond between two like atoms of a non-metal or metalloid to those atoms.", "Electrons between the atoms, as in an electride, count as an atom's unless the density has a maximum there."], "values": {"mean_charges_e": {"Sc": 1.44, "Cd": -0.48}, "mean_basin_volumes_Å3": {"Sc": 13.0, "Cd": 23.8}}, "structure": {"cell": {"a": 6.337, "c": 4.852}, "sites": [["Sc", "2c", "1/3", "2/3", 0.25], ["Cd", "6h", 0.8337, 0.6674, 0.25]], "relaxed_in": "r²SCAN", "starting_structure": "a measured one from the Crystallography Open Database"}, "ground_state": {"method": "r²SCAN", "program": "our DFT code", "energy_above_hull_meV_per_atom": 0, "magnetic_order": "none"}, "run_times": {"this_property": ["Our DFT code, r²SCAN single point with Bader charges (8 atoms, 640 k-points): 17 s on 4 vCPUs (AMD EPYC)."]}}